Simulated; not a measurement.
{"formula": "TmCuB5O10", "space_group": "Ibam", "property": "magnetic ordering temperature, exchange couplings and magnons", "method": {"name": "r²SCAN+U (U = 3 eV on Cu) fit to collinear orders' energies, with a classical Monte Carlo", "program": "Our DFT code and UppASD 6.0.2", "known_error": "Our tests had too few crystals with such spins to give its error."}, "notes": ["These values belong to the calculated collinear order, which may well not be the real one, and another order would have others.", "The couplings are from the energies of collinear orders, with the relaxed crystal held. 15 runs were made, in cells of up to 68 atoms. The k-meshes have 15 to 32 points.", "Without a U, this fit gave KCuF₃ five times its measured temperature, so with spins on Cu its temperatures may be far too high.", "The remaining notes are on the crystal's structure and ground state.", "Tm is calculated as trivalent, with its 4f electrons held in the core, so their moment and levels are left out. Its PAW file is pslibrary's, regenerated with an added f projector that was set by agreement with VASP.", "Tm's empty 4f level may really lie below the conduction band, and narrow the gap.", "In our tests on ten oxides and oxychlorides of divalent Cu, the gap in r²SCAN with a U missed measured ones by 0.4 eV on average, and was from 1.0 too narrow to 0.4 too wide.", "r²SCAN+U can choose the wrong magnetic order, or give one to a crystal that really has none."], "caution": "The crystal's structure or ground state is in some doubt; see the notes after the results.", "structure": {"cell": {"a": 6.157, "b": 8.481, "c": 12.605}, "sites": [["Tm", "4a", 0, 0, 0.25], ["Cu", "4c", 0, 0, 0], ["B", "4b", 0.5, 0, 0.25], ["B", "16k", 0.1181, 0.308, 0.0992], ["O", "8j", 0.1498, 0.3749, 0], ["O", "16k", 0.0642, 0.1558, 0.112], ["O", "16k", 0.1515, 0.4054, 0.1862]], "relaxed_in": "r²SCAN+U (U = 3 eV on Cu)", "starting_structure": "a measured one from the Crystallography Open Database"}, "values": {"curie_temperature_without_4f_moments_K": null}, "ground_state": {"method": "r²SCAN+U", "program": "our DFT code", "energy_above_hull_meV_per_atom": 20, "magnetic_order_without_4f_moments": "ferromagnetic", "kind_of_order_is_decided_in_this_method": false}, "notes_on_the_results": {"notes": ["They are fitted to E = −Σ J e·e over pairs of unit vectors, so a positive J favours parallel spins. There are 7 couplings, out to 8.8 Å, which take in those of longer bonds. Of the couplings, 2 are too small to tell from none, and taken as none. The fit misses the energies by 0.00 meV per spin, where those energies span 0.04 meV per spin. The spins are Cu 1.0 μB, by the orders' net moments. The 4f spins of Tm are left out, since those electrons are held in the core. So these results are for the other spins alone. In the real crystal the 4f spins couple to those, which can change the order, its temperature and its magnons, most where the other spins' own couplings are weak.", "No coupling reaches 0.01 meV, so its spins are as good as free, and there are no values.", "The remaining notes are on the crystal's structure and ground state.", "The crystal's relaxation began in space group Iba2 with 34 atoms in the primitive cell, and ended within 0.03 Å of the higher symmetry of space group Ibam.", "The magnetic order is undecided, since the lowest states are too close to rank with confidence.", "The gap depends on the order: in r²SCAN+U and on the same k-points, another state, with opposed spins and no net moment, has a gap that is 0.09 eV wider."]}, "run_times": {"this_property": ["Our DFT code, r²SCAN+U single point, 14 runs (spin-polarised): from 14 s (34 atoms, 32 k-points) to 43 s (68 atoms, 25 k-points) on 16 vCPUs (AMD EPYC), summing to 6.3 min.", "Our DFT code, r²SCAN+U single point (34 atoms, 32 k-points, spin-polarised): 29 s on 4 vCPUs (AMD EPYC).", "Together these used 1.7 vCPU-hours."]}}